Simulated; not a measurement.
{"film": "amorphous In–Ti oxide (In:Ti = 5:1)", "atoms_in_a_cell": {"In": 50, "Ti": 10, "O": 95}, "method": "Plane-wave PAW calculations in our DFT code, on periodic amorphous cells of 52 to 72 metal atoms, which a learned potential quenched and r²SCAN relaxed. The other methods are single points there, and the nuclei are at rest. DD-PBE0 has 1/ε∞ of exact exchange, and HISS is a double range-separated hybrid. DD-RSH-CAM has Thomas and Fermi's range here, counting any filled outer d shells, which isn't fitted to ε(q) as the published method's is. In the gaps that share is 0.24 and that range 1.26 Å⁻¹, while for ε∞ DD-PBE0's share is 1.11 over r²SCAN's ε∞ of the cell. The structures are from the one k-point (¼, ¼, ¼), and the levels and masses from a 2×2×2 mesh that includes Γ. Permittivities are by perturbation theory, with the field on a shifted 2×2×2 mesh in r²SCAN, and at that one k-point in DD-PBE0, which lowered a hybrid's ε∞ by 1% in a cell of InGaZnO₄. The middle of the smooth cutoff is at 540 eV, or 510 in the hybrids and 570 in TASK, and the ageing's trials were at 330.", "film's_making": "The film is modelled by 6 cubic and periodic cells of 155 atoms, with no surface and no hydrogen of their own. They're fully oxidised (In at +3, Ti at +4), so no cation dopes them, and they have no carriers. A learned potential cooled each from a melt, at 30 K/ps from 1,900 to 700 K, at no pressure. Its cations began mixed at random, and cells so small can't show whether they would separate. 1 more of this film's cells was dropped for beginning to crystallise. r²SCAN relaxed the cells to zero pressure, though a cube keeps a shear stress, mostly of 1 to 2 GPa, and aged them: it put a vacancy (neutral, and +2) or a proton at each O, or a hydride beside each metal atom, relaxed, undid that and relaxed again, and kept forms that were over 0.04 eV lower with no O–O or metal–metal bond. A wider search can still find lower ones. A sputtered or ALD film isn't made so, and its structure may differ.", "definitions": "The gap is from the highest filled level to the lowest empty one. The former is a localised tail state, so it isn't a Tauc gap. An edge's zero is the electrostatic potential within 0.5 Å of the O nuclei, less the free atom's, as a mean. It depends on the PAW datasets, so only changes between films in one method mean anything. Those aren't band offsets, since the zero moves with O's neighbours, as a core level does. The mass is the mean of three at the conduction band's minimum, with no carriers. The ions' part is harmonic and at fixed strain, and one soft mode can raise it greatly, so a film's is its cells' median. A metal atom is bonded to each O within 2.65 Å for In and 2.55 Å for Ti. The number of atoms that a state is spread over is the inverse of the sum of their shares' squares. Bragg strength is the mean of the three largest |⟨exp(ik·r)⟩|², and crystal-like atoms are counted by Steinhardt's q₆, each for the more ordered of the cations and the anions. A cell that passed 0.35 or 25% was dropped.", "known_errors": "The following tests are of the same methods in amorphous In–Ga–Zn oxides, and not in this film. In one cell of InGaZnO₄, Γ alone gave gaps within 0.05 eV (1.1%) of this mesh's in r²SCAN, TASK, HSE06, PBE0, DD-RSH-CAM and G₀W₀, and finer meshes raised r²SCAN's ε∞ by 0.4%. G₀W₀'s gap there, at Γ, was 21% wider from HSE06 than from r²SCAN. Before any ageing, eight cells of InGaZnO₄ that were three times as large had mean gaps at Γ 11 ± 4% narrower in r²SCAN and 7 ± 2% in HSE06 than eight of 168 atoms (with standard errors). So the gap isn't converged in size, probably since a larger cell holds a deeper tail state. In r²SCAN those cells were 1.3 ± 0.8% denser, and their mean bonds 0.1 to 0.2% longer. For ten cells drawn at random across the films, r²SCAN in VASP (at 600 eV, with its own PAW datasets) gave gaps at Γ 1.2 to 2.7% narrower than our DFT code's, and pressures of 0.8 to 1.1 GPa, which our DFT code's stiffnesses turn into 0.8 to 1.2% more volume. With harder datasets, at 750 eV and Γ alone, one of them had −0.6 GPa.", "lab_check": "Measured amorphous oxides with Sn, Si or Mg were compared with the nearest of our films, or with a mean of two. Films with W, Al, Hf or any other added cation weren't checked, nor were any masses, edges or permittivities. Four densities, of In–Si and In–Sn oxides, were 7.2% off in r²SCAN (root mean square), and their changes by 60% of the measured ones, which misses our bars of 5 and 50%. In–Si's three were 5 to 9% too high and In–Sn's 4% too low, but they were measured in different ways. With no bar set, ours were 16 and 21% denser than an ALD Sn–Zn oxide and SnO₂ from solution. The peaks of nine In–O, Sn–O and Zn–O bond lengths were 0.8% off (root mean square), within our bar of 2%. Against six measured gaps of oxides with Sn or Mg, HSE06's were 17 to 45% too narrow (31% on average), which misses our bar of 15%, r²SCAN's 63% and TASK's 36%, while DD-RSH-CAM's were on average 18% too wide. HISS's and DD-PBE0's were 12 and 15% off, either way (root mean squares). No method gave the changes from film to film better than guessing none, though the papers' ways of reading a gap differ by about as much as their films do. A measured gap is an extrapolated onset, which leaves out the tail states that set these.", "cell": 2, "structure_in_r²SCAN": {"cube's_side_Å": 12.7301, "positions_Å": ["In 10.117 4.887 4.812", "In 12.065 8.140 1.064", "In 2.789 12.264 11.508", "In 5.009 0.330 6.365", "In 4.292 10.094 8.818", "In 7.101 2.386 12.108", "In 2.470 6.661 3.467", "In 12.659 9.134 7.654", "In 6.691 7.932 1.065", "In 0.966 3.363 3.822", "In 4.636 6.888 10.719", "In 7.331 10.762 3.599", "In 10.155 3.827 11.695", "In 4.761 5.375 1.470", "In 2.798 0.654 3.957", "In 7.755 6.133 11.656", "In 7.256 8.834 9.807", "In 1.981 2.145 7.423", "In 0.021 0.029 9.160", "In 9.188 9.845 12.005", "In 2.691 8.581 0.427", "In 6.374 6.325 7.500", "In 0.186 3.749 9.961", "In 10.947 0.628 12.322", "In 9.920 11.135 8.697", "In 1.560 5.600 12.616", "In 9.077 7.550 2.985", "In 9.696 1.651 9.414", "In 5.317 8.402 4.436", "In 6.623 12.176 9.995", "In 10.200 10.094 5.406", "In 11.776 4.816 2.011", "In 3.713 3.205 10.948", "In 0.650 5.234 6.542", "In 0.978 2.405 0.158", "In 11.880 7.503 4.568", "In 10.352 10.939 1.910", "In 12.441 10.075 11.138", "In 3.058 8.029 6.850", "In 4.048 10.883 2.053", "In 4.174 3.508 4.782", "In 1.540 6.958 9.506", "In 4.076 1.942 1.330", "In 11.101 7.085 10.396", "In 1.061 9.951 3.705", "In 11.287 2.036 5.991", "In 6.678 2.173 3.437", "In 8.214 0.284 6.839", "In 8.377 4.488 1.771", "In 9.551 4.654 8.193", "Ti 9.221 0.883 3.462", "Ti 7.128 12.410 0.828", "Ti 5.204 10.210 11.953", "Ti 6.390 5.469 4.070", "Ti 9.417 7.567 7.078", "Ti 3.648 4.621 8.131", "Ti 2.166 11.651 6.577", "Ti 12.175 0.417 2.733", "Ti 6.793 9.948 6.745", "Ti 6.308 2.829 8.724", "O 11.006 11.158 12.456", "O 12.712 0.782 0.943", "O 6.177 1.608 1.237", "O 10.905 8.509 11.934", "O 5.094 9.148 6.821", "O 6.245 3.832 4.912", "O 0.046 5.779 10.544", "O 10.959 0.180 10.212", "O 4.159 6.277 7.477", "O 10.941 0.891 4.257", "O 2.998 2.681 3.225", "O 9.415 11.262 3.861", "O 0.866 12.723 7.237", "O 3.891 5.113 9.975", "O 8.550 11.216 0.753", "O 7.043 0.379 11.825", "O 2.858 6.535 1.377", "O 0.816 1.961 9.139", "O 3.062 3.813 6.461", "O 10.293 0.880 7.437", "O 2.897 1.463 12.207", "O 11.582 3.661 3.799", "O 9.722 8.002 5.075", "O 12.275 9.523 5.245", "O 11.490 6.048 6.006", "O 11.981 2.632 11.720", "O 10.676 8.935 2.321", "O 10.813 3.524 9.429", "O 5.718 6.322 12.490", "O 5.693 11.395 0.834", "O 10.600 9.007 7.314", "O 2.590 9.501 2.347", "O 10.346 0.390 1.837", "O 12.392 11.365 2.836", "O 10.801 6.275 3.195", "O 4.180 5.269 3.617", "O 8.360 6.533 1.192", "O 5.033 1.384 4.471", "O 6.081 6.648 5.435", "O 4.551 11.640 10.468", "O 4.906 8.898 0.530", "O 1.780 9.942 7.031", "O 5.681 4.285 7.893", "O 0.621 7.896 3.140", "O 10.286 6.687 8.483", "O 7.819 8.401 7.644", "O 1.744 3.849 11.501", "O 5.840 6.994 2.792", "O 3.093 8.363 8.937", "O 3.004 0.902 6.053", "O 4.142 3.736 0.296", "O 12.475 6.207 0.627", "O 5.089 8.932 10.545", "O 1.027 11.731 10.699", "O 8.660 2.514 2.801", "O 2.593 7.122 11.475", "O 12.718 8.419 9.710", "O 7.519 12.718 2.705", "O 8.392 5.885 6.948", "O 3.396 0.116 2.064", "O 6.593 6.750 9.646", "O 3.350 10.638 12.587", "O 0.756 9.189 0.018", "O 0.768 1.250 3.665", "O 8.256 1.181 5.000", "O 6.548 11.721 6.049", "O 5.288 10.330 3.591", "O 6.284 1.247 7.748", "O 3.772 11.704 7.559", "O 5.765 2.613 10.501", "O 11.954 10.809 8.864", "O 7.243 9.267 5.126", "O 1.059 7.269 7.249", "O 10.240 4.014 1.005", "O 3.622 2.734 8.823", "O 1.619 4.867 8.427", "O 8.926 11.002 6.832", "O 7.785 8.219 11.860", "O 6.917 10.579 11.377", "O 6.356 4.232 2.352", "O 0.426 3.020 6.153", "O 9.272 1.902 11.582", "O 3.263 8.050 4.797", "O 0.939 3.894 1.635", "O 6.433 10.519 8.650", "O 8.099 3.131 8.905", "O 10.004 3.602 6.404", "O 9.185 9.702 9.947", "O 8.372 12.701 9.016", "O 8.301 5.515 3.827", "O 7.878 4.191 12.395", "O 2.214 11.444 4.694", "O 1.267 5.330 4.522", "O 9.615 5.661 10.863", "O 7.817 9.096 2.376"], "greatest_shear_stress_from_being_held_cubic_GPa": 1.7}, "network_in_r²SCAN": {"percent_of_atoms_by_their_number_of_bonds": {"In": {"4": 4, "5": 38, "6": 54, "7": 4}, "Ti": {"4": 10, "5": 40, "6": 50}, "O": {"3": 49, "4": 51}}, "bonds'_quartiles_Å": {"In–O": [2.108, 2.161, 2.232], "Ti–O": [1.854, 1.904, 2.054]}, "percent_of_linked_polyhedra_that_share": {"a corner": 68, "an edge": 30, "a face": 2}, "radius_of_a_cell's_widest_void_to_the_nuclei_Å": 2.4, "Bragg_strength": 0.16, "percent_of_crystal-like_atoms": 0, "mean_Bader_charges_e": {"In": 1.95, "Ti": 2.3, "O": -1.27}}, "edge_states_in_HSE06": {"highest_filled": {"atoms_that_it_is_spread_over": 7, "percent_on": {"In": 5, "Ti": 1, "O": 94}}, "lowest_empty": {"atoms_that_it_is_spread_over": 130, "percent_on": {"In": 43, "Ti": 2, "O": 55}}}, "warnings_on_these_values": ["permittivities: soft_polar_mode", "DD-PBE0's ε∞: coarse_field_mesh"], "values": {"gap, in eV": {"r²SCAN": 1.69, "TASK": 2.62, "HSE06": 2.65, "HISS": 3.56, "DD-PBE0": 3.26, "DD-RSH-CAM": 3.98}, "valence edge against a reference at the O atoms, in eV": {"r²SCAN": -10.48, "TASK": -11.02, "HSE06": -11.19, "HISS": -12.24, "DD-PBE0": -11.53, "DD-RSH-CAM": -12.29}, "conduction edge against a reference at the O atoms, in eV": {"r²SCAN": -8.79, "TASK": -8.4, "HSE06": -8.54, "HISS": -8.68, "DD-PBE0": -8.27, "DD-RSH-CAM": -8.31}, "electron's effective mass, in m₀": {"r²SCAN": 0.3, "TASK": 0.36, "HSE06": 0.31}, "optical permittivity ε∞": {"r²SCAN": 4.51, "DD-PBE0": 4.1}, "ions' part of the static permittivity": {"r²SCAN": 13.8}, "density, in g/cm³": {"r²SCAN": 6.23}, "mean In–O bond, in Å": {"r²SCAN": 2.185}, "mean Ti–O bond, in Å": {"r²SCAN": 1.959}, "mean number of bonds of In": {"r²SCAN": 5.58}, "mean number of bonds of Ti": {"r²SCAN": 5.4}, "mean number of bonds of O": {"r²SCAN": 3.51}}, "ageing_in_r²SCAN": {"trials": 345, "distinct_lower_forms_found,_summed_over_their_rounds": 0, "lower_forms_taken": 0, "each_cell's_fall_in_energy_eV": [0.0], "like_trials_afterwards_at_random_sites": 24, "falls_of_over_0.04_eV_in_those": []}, "note_on_the_runs": "A run of the ageing, or of its test, holds up to about 50 relaxations, of which only the longest gives the steps and atoms below. A figure in a warning there is one run's.", "run_times": ["anneals by molecular dynamics, and relaxations with a learned potential, and not DFT, 3 runs (155 atoms): 73 to 585 s each on one shared H100.", "r²SCAN relaxation of the atoms and the volume, in our DFT code (155 atoms): 98 s on 16 vCPUs (AMD EPYC).", "rough r²SCAN relaxations that age the cell, in our DFT code, 115 runs (154 to 156 atoms): 230 to 2,805 s each on 8 vCPUs (AMD EPYC, Intel Xeon).", "permittivities by perturbation theory, in r²SCAN and then DD-PBE0, in our DFT code (155 atoms): 72 s on one H100.", "single points in r²SCAN, TASK, HSE06, HISS, DD-PBE0, DD-RSH-CAM, with the search for lower states, in our DFT code (155 atoms): 175 s on one H100.", "effective masses by perturbation theory, in r²SCAN, TASK and HSE06, in our DFT code (155 atoms): 27 s on one H100.", "r²SCAN relaxations that test the cell's ageing, in our DFT code (154 atoms): 7,077 s on 16 vCPUs (Intel Xeon)."]}